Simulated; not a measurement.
{"formula": "SrAg3Al2", "space_group": "Pnma", "property": "relaxed structure and formation energy", "method": {"name": "r²SCAN", "program": "dft", "known_error": "On alloys and other crystals with few anions or none in our tests, it missed measured formation enthalpies by 0.05 eV per atom and volumes by 1.5% on average. Its competing phases and elements may have used any of our builds. Put on one zero, their energies agreed within 0.13 meV per atom in nine of ten, but about one magnetic run in fifty ended in another state."}, "notes": ["A learned potential took the relaxation's first steps, and DFT finished it. No distortion of lower symmetry was looked for, except any that an order of spins or orbitals brings, so the crystal may be unstable against one.", "The hull is built from a list of measured and predicted phases of these elements, in the same method. Most of those were relaxed by a learned potential and then loosely by DFT, which in a few left the potential's cell as it was.", "In our tests the cohesive energies of 22 transition metals missed by 0.4 eV per atom on average, and a compound carries its elements' errors in proportion.", "The states at the Fermi level are averaged over about 0.1 eV.", "A label such as Ag1 counts that element's sites, in the structure's order.", "The formation energy is relative to fcc Sr (ferromagnetic in r²SCAN, unlike the real metal; the moments lower that metal by about 8 meV per Sr atom), fcc Ag and fcc Al.", "Our list of phases has no other structure of this formula, so none was compared."], "values": {"formation_energy_eV_per_atom": -0.277, "energy_above_hull_meV_per_atom": 1, "cohesive_energy_eV_per_atom": 3.21, "band_gap_eV": 0.0, "states_at_fermi_level_per_eV_per_atom": 0.43, "unenhanced_sommerfeld_coefficient_mJ_per_K2_per_mol_of_atoms": 1.02, "density_g_per_cm3": 5.99, "volume_Å3_per_atom": 21.5, "magnetic_order": "none", "dimensions_of_bonding": 3, "is_polar": false, "nearest_neighbours_Å": {"Ag–Al": 2.62, "Sr–Ag": 3.27}, "neighbours": {"Sr": "10 Ag (9 at 3.27 to 3.54 and 1 at 4.12 Å) and 8 Al at 3.73 to 3.84 Å", "Ag1": "4 Al (2 at 2.67 and 2 at 2.68 Å), 4 Ag (2 at 2.82 and 2 at 2.98 Å) and 3 Sr (1 at 3.27 and 2 at 3.54 Å)", "Ag2": "4 Al (2 at 2.64 and 2 at 2.80 Å), 3 Ag (1 at 2.82 and 2 at 2.98 Å) and 4 Sr (1 at 3.41, 2 at 3.46 and 1 at 4.12 Å)", "Ag3": "4 Al (2 at 2.62 and 2 at 2.76 Å), 3 Ag (1 at 2.82 and 2 at 3.01 Å) and 3 Sr (1 at 3.29 and 2 at 3.43 Å)", "Al": "6 Ag at 2.62 to 2.80 Å, 2 Al at 2.73 and 2.74 Å and 4 Sr at 3.73 to 3.84 Å [distorted icosahedron]"}, "lowest_mixture_of_other_formulas": [{"formula": "Sr2Ag6Al3", "space_group": "R-3c", "share_of_atoms": 0.642, "formation_energy_eV_per_atom": -0.286, "structure_is_by_analogy": true}, {"formula": "SrAg2Al3", "space_group": "P6/mmm", "share_of_atoms": 0.25, "formation_energy_eV_per_atom": -0.302, "structure_is_from": "Alexandria"}, {"formula": "SrAg8Al4", "space_group": "I4/mmm", "share_of_atoms": 0.108, "formation_energy_eV_per_atom": -0.176, "structure_is_from": "OQMD"}], "energy_above_that_mixture_meV_per_atom": 1}, "structure": {"cell": {"a": 13.54, "b": 5.477, "c": 6.958}, "sites": [["Sr", "4c", 0.0921, 0.25, 0.159], ["Ag", "4c", 0.2778, 0.25, 0.8577], ["Ag", "4c", 0.2935, 0.25, 0.4533], ["Ag", "4c", 0.4839, 0.25, 0.9168], ["Al", "8d", 0.1449, 0.0004, 0.6529]], "relaxed_in": "r²SCAN", "before_relaxation": {"source": "a guess, made by putting other elements into another crystal's structure, and relaxing or resizing it with learned potentials", "space_group": "Pnma", "cell": {"a": 13.525, "b": 5.432, "c": 7.024}, "sites": [["Sr", "4c", 0.0903, 0.25, 0.1527], ["Ag", "4c", 0.2801, 0.25, 0.8492], ["Ag", "4c", 0.2967, 0.25, 0.4496], ["Ag", "4c", 0.4843, 0.25, 0.9134], ["Al", "8d", 0.1467, 0, 0.6475]]}}, "notes_on_the_results": {"notes": ["The relaxed crystal is itself among the listed phases, one built by analogy with a form of SrAu₃Al₂.", "No lower state came from starting with parallel spins."]}, "run_times": {"relaxation_and_ground_state": ["The learned potential PET-MAD, first guess at the structure, which DFT may not use (24 atoms): 10 s on 4 vCPUs (AMD EPYC).", "r²SCAN single point, 2 runs (24 atoms): 30 s (60 k-points, light settings) and 52 s (24 k-points, spin-polarised) on 4 vCPUs (Intel Xeon).", "r²SCAN single point, 3 runs (24 atoms): from 23 s (60 k-points, spin-polarised, light settings) to 35 s (180 k-points) on 16 vCPUs (Intel Xeon), summing to 82 s.", "r²SCAN relaxation (24 atoms, 80 k-points, 5 steps): 33 s on 16 vCPUs (Intel Xeon).", "r²SCAN single point with band energies (24 atoms, 80 k-points, bands at 100 k-points): 64 s on 16 vCPUs (Intel Xeon).", "Together these used 54 vCPU-minutes."]}}